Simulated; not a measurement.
{"formula": "La2ZrPt4Ga3", "space_group": "P-4m2", "property": "electric field gradients and quadrupole couplings", "method": {"name": "r²SCAN", "program": "dft", "known_error": "These runs use's own PAW data, which differ from the ground state's."}, "notes": ["The gradients are for atoms at rest. Vzz is the tensor's principal value of largest size. A coupling is the size of eQVzz/h, for the isotope's tabulated quadrupole moment Q (Stone, IAEA, INDC(NDS)-0833, 2021). A site's number counts its element's sites in the structure's order.", "Spin–orbit coupling is left out, which can move the gradients at and beside Pt. In our tests it moved some heavy elements' by next to nothing, and Bi's in Bi₂Se₃ by over half."], "caution": "Some of these results are doubtful; see the notes after them.", "values": {"sites": {"La": {"Vzz_1e21_V_per_m2": 6.57, "asymmetry": 0.31, "isotope": "139La", "quadrupole_coupling_size_MHz": 32.7, "highest_NQR_line_MHz": 6.95}, "Zr": {"Vzz_1e21_V_per_m2": 6.84, "asymmetry": 0.0, "isotope": "91Zr", "quadrupole_coupling_size_MHz": 29.1, "highest_NQR_line_MHz": 8.73}, "Pt1": {"Vzz_1e21_V_per_m2": 7.65, "asymmetry": 0.0, "Vzz_axis": "along c"}, "Pt2": {"Vzz_1e21_V_per_m2": 3.58, "asymmetry": 0.0, "Vzz_axis": "along c"}, "Pt3": {"Vzz_1e21_V_per_m2": 37.5, "asymmetry": 0.14, "Vzz_axis": "at right angles to c"}, "Ga1": {"Vzz_1e21_V_per_m2": 2.01, "asymmetry": 0.0, "isotope": "69Ga", "quadrupole_coupling_size_MHz": 8.32, "highest_NQR_line_MHz": 4.16}, "Ga2": {"Vzz_1e21_V_per_m2": -3.46, "asymmetry": 0.19, "isotope": "69Ga", "quadrupole_coupling_size_MHz": 14.3, "highest_NQR_line_MHz": 7.21}}}, "structure": {"cell": {"a": 4.301, "c": 10.97}, "sites": [["La", "2g", 0, 0.5, 0.2653], ["Zr", "1a", 0, 0, 0], ["Pt", "1c", 0.5, 0.5, 0.5], ["Pt", "1d", 0, 0, 0.5], ["Pt", "2g", 0, 0.5, 0.8528], ["Ga", "1b", 0.5, 0.5, 0], ["Ga", "2g", 0, 0.5, 0.6229]], "relaxed_in": "r²SCAN", "starting_structure": "a calculated one from the Alexandria database"}, "ground_state": {"method": "r²SCAN", "program": "dft", "energy_above_hull_meV_per_atom": 56, "magnetic_order": "none"}, "notes_on_the_results": {"notes": ["At Pt1, a coarser mesh of k-points changes the gradient by 8%.", "At Pt2, a coarser mesh of k-points changes the gradient by 16%.", "By Löwdin's projections in the DFT code, Pt1's d orbitals hold 8.99 electrons, and dxy + dx²−y² − (dxz + dyz)/2 − dz² is −0.05, with z along the axis of Vzz; Pt2's d orbitals hold 8.99 electrons, and dxy + dx²−y² − (dxz + dyz)/2 − dz² is −0.03, with z along the axis of Vzz; Pt3's d orbitals hold 8.92 electrons, and dxy + dx²−y² − (dxz + dyz)/2 − dz² is +0.04, with z along the axis of Vzz. These counts move charge from anions to cations, so they compare only between sites with like neighbours, and to about 0.03 electron. A positive imbalance makes Vzz more positive, but uneven p orbitals, which aren't counted, often outweigh it.", "The gradient at Pt1, Pt2 and Pt3 is what is left of large parts that cancel.", "At La, Zr, Ga1 and Ga2, a coarser mesh of k-points may change the gradient by up to a quarter, or by 0.04 × 10²¹ V/m² where it is small.", "We haven't compared a gradient at Pt1, Pt2 and Pt3 with measurement, so the known error doesn't cover it."]}, "run_times": {"this_property": ["r²SCAN single point with electric field gradients (10 atoms, 1,960 k-points): 1.7 min on 4 vCPUs (Intel Xeon).", "r²SCAN single point with electric field gradients on a coarser k-mesh as a check (10 atoms, 968 k-points): 2.2 min on 4 vCPUs (Intel Xeon).", "r²SCAN single point (10 atoms, 432 k-points): 53 s on 4 vCPUs (AMD EPYC).", "Together these used 19 vCPU-minutes."]}}